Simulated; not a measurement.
{"material": "amorphous As₂₅Se₆₀Te₁₅", "nominal_atomic_percent": {"As": 25.0, "Se": 60.0, "Te": 15.0}, "how_its_cells_were_made": "A learned potential (a NEP) cooled 6 melts of about 100 atoms (starting temperature 1200 K) at 0.7 K/ps, under 0.3 GPa, and another, PET-MAD, annealed them. VASP, in r²SCAN+rVV10 without spin, then relaxed each glass's atoms and volume at 0 K. The melts were cooled under a load, which was chosen to bring six trial glasses near their measured densities. So fast a quench leaves more disorder than a real glass has, and the composition may really crystallise or unmix.", "cells": 6, "density": {"method": "The volume that VASP's r²SCAN+rVV10 gave after the learned potential's quench.", "known_error": "It was about 4% under the measured density in 32 chalcogenide glasses and films.", "g_per_cm3": 4.67}, "thermal_conductivity": {"method": "Calculated by the harmonic theory of Allen and Feldman, in r²SCAN+rVV10 without spin, by our plane-wave PAW DFT code. That relaxed each cell's atoms again at its volume, to 0.003 eV/Å, and found its force constants by perturbation theory, at 300 eV and Γ. They were interpolated to 4×4×4 wavevectors, with the long-ranged forces of the Born charges. Those forces are left out in cells 2, 5 and 6, where the filled and empty levels at that k-point, which may be a defect's, lie within 0.5 eV, and the levels there are smeared by 0.05 eV. A mode's diffusivity sums its couplings to the others by the heat flux, and we gave that sum's delta function a Gaussian's standard deviation of 0.33 to 0.35 meV, which is four spacings of the lower half of the modes. The modes have Bose–Einstein statistics, and the structure is frozen at every temperature. Anharmonicity, the long free paths of sound waves, any electrons' heat and a film's interfaces are left out.", "known_error": "It usually reads low, and it failed its check on changes. For about 35 chalcogenide glasses and films at room temperature, it gave a median of about 0.75 of the measured value, and 0.6 to 1.15 for eight in ten. Most bulk selenides read about 0.7, as did Ge₂Sb₂Te₅, the best-measured film, while one laboratory's films and two Te-rich glasses mostly read high. It followed the changes among bulk Ge–Ga–Se glasses, but among like tellurides it did worse than assuming none. Other temperatures are unchecked, and many such glasses soften or crystallise below 600 K.", "numerical_tests": "In tests on about ten chalcogenide cells, another k-point moved the value at 300 K by up to 4%, and the recommended 500 eV by about 1% at most. Leaving out the Born charges' forces lowered it by 2 to 6%. VASP's force constants, with our own sum, gave 7% more in one cell. Twice the atoms moved GeSe₂'s by −1 ± 3%.", "cautions": ["Some of these results are doubtful; see the notes after them."], "at_300_k_w_per_m_k": 0.144, "its_standard_error_over_the_cells": 0.003, "by_cell_at_300_k_w_per_m_k": {"1": 0.136, "2": 0.143, "3": 0.152, "4": 0.138, "5": 0.152, "6": 0.142}, "thermal_diffusivity_at_300_k_mm2_per_s": 0.11, "by_temperature_w_per_m_k": {"100 K": 0.133, "150 K": 0.139, "200 K": 0.142, "250 K": 0.143, "300 K": 0.144, "400 K": 0.145, "500 K": 0.145, "600 K": 0.145}, "notes_on_the_results": {"cautions": ["In cell 6, some interpolated modes away from Γ are imaginary, and are left out."]}}, "minimum_thermal_conductivity": {"method": "Cahill and Pohl's formula, for comparison, with the speeds of sound from Voigt's averages of VASP's r²SCAN+rVV10 elastic constants. For those a learned potential proposed how the ions follow a strain.", "known_error": "It reads high. For about 35 chalcogenides, the value at 300 K was a median 1.3 times the measured one, and 1.1 to 2.1 for eight in ten. Such cells' Young's moduli average about 14% under the measured ones, so the speeds are probably a little low.", "longitudinal_and_transverse_speeds_km_per_s": [2.16, 1.12], "at_300_k_w_per_m_k": 0.25, "at_high_temperature_w_per_m_k": 0.25}, "thermodynamics": {"method": "Our harmonic sums over the same r²SCAN+rVV10 modes of our DFT code, at constant volume.", "known_error": "They weren't checked against measurements. They leave out anharmonicity, expansion, the glass transition and the configurational entropy.", "heat_capacity_j_per_g_k": {"100 K": 0.215, "150 K": 0.25, "200 K": 0.267, "250 K": 0.275, "300 K": 0.28, "400 K": 0.285, "500 K": 0.288, "600 K": 0.289}, "vibrational_entropy_at_300_k_j_per_k_and_mole_of_atoms": 44.3, "zero_point_energy_mev_per_atom": 23.8}, "vibrations": {"method": "Our sums over the same harmonic r²SCAN+rVV10 modes and Allen–Feldman diffusivities of our DFT code, with the cells pooled. A participation ratio is 1 where all atoms share a mode's energy equally.", "known_error": "They weren't checked against measurements. In four cells of various glasses, VASP's wavenumbers agreed within about 5 cm⁻¹ (root mean square). So small a cell describes the lowest band poorly, and overstates a localised mode's participation ratio.", "columns": ["per cent of the modes", "their mean diffusivity in mm²/s", "per cent of the conductivity at 300 K", "their mean participation ratio at Γ", "per cent of the infrared intensity at Γ, by the Born charges of cells 1, 3 and 4"], "by_wavenumber_per_cm": {"0 to 20": [3.6, 0.408, 13.7, 0.39, 0.2], "20 to 40": [10.7, 0.261, 26.5, 0.48, 1.7], "40 to 60": [12.3, 0.191, 22.3, 0.47, 2.9], "60 to 80": [11.8, 0.138, 15.3, 0.44, 4.9], "80 to 100": [10.7, 0.102, 10.2, 0.41, 5.3], "100 to 120": [8.0, 0.059, 4.4, 0.29, 4.3], "120 to 140": [4.8, 0.025, 1.1, 0.17, 2.9], "140 to 160": [2.6, 0.013, 0.3, 0.08, 3.4], "160 to 180": [2.6, 0.015, 0.4, 0.06, 11.5], "180 to 200": [3.7, 0.015, 0.5, 0.09, 13.3], "200 to 220": [7.2, 0.026, 1.6, 0.15, 18.4], "220 to 240": [8.2, 0.027, 1.9, 0.17, 14.3], "240 to 260": [7.9, 0.019, 1.2, 0.13, 10.7], "260 to 280": [5.2, 0.013, 0.5, 0.1, 5.2], "280 to 300": [0.8, 0.004, 0.0, 0.06, 1.0], "320 to 340": [0.1, 0.0, 0.0, 0.02, 0.0]}}, "dielectric_response": {"method": "Perturbation theory in r²SCAN+rVV10 by our DFT code, on one shifted k-point, with the ions' part from the harmonic modes at Γ. One soft mode can dominate that part in a cell, so these are medians over cells 1, 3 and 4.", "known_error": "These weren't checked against measurements, and defect levels in a quenched cell's gap can inflate them. In 99 chalcogenide cells the electronic constant was a median 6% above that of a method in VASP, and the static one 9%. In cells 1, 3 and 4, the program warned that the k-points may be too few for this response.", "electronic_dielectric_constant": 9.67, "static_dielectric_constant": 14.8, "mean_born_charges_e": {"As": 1.86, "Se": -0.95, "Te": 0.73}}, "run_times": ["r²SCAN+rVV10 relaxation, perturbation theory with a field and Allen–Feldman sums in our DFT code, 3 runs (98 to 102 atoms): 1,076 to 1,216 s each on 16 vCPUs (AMD EPYC).", "r²SCAN+rVV10 relaxation, perturbation theory and Allen–Feldman sums in our DFT code, 3 runs (98 to 102 atoms): 804 to 1,210 s each on 16 vCPUs (AMD EPYC)."]}